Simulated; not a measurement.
{"formula": "AgZnF5", "space_group": "P-1", "property": "band gap", "method": {"name": "HSE06, without phonons or spin–orbit coupling, but for the values that name the coupling", "program": "dft", "known_error": "In our one test on a compound with trivalent Cu, Ag or Au, the mixed-valent AgO, HSE06's gap was a few tenths of an eV narrower than the measured one, though it often overstates other metals' gaps between d levels."}, "notes": ["Coordinates of k are in the reciprocal axes of the conventional cell."], "caution": "The crystal's structure or ground state is in some doubt; see the notes after the results.", "values": {"band_gap_eV": 1.43, "gap_type": "indirect", "valence_top_at": "zone-boundary point k = (0, 0.5, −0.5)", "conduction_bottom_at": "zone-boundary point k = (0.5, −0.5, 0.5)", "least_direct_gap_eV": 1.65, "least_direct_gap_at": "zone-boundary point k = (0.5, −0.5, 0.5)", "band_gap_with_spin_orbit_eV": 1.43}, "structure": {"cell": {"a": 4.938, "b": 5.508, "c": 7.751, "alpha": 106.12, "beta": 96.92, "gamma": 106.18}, "sites": [["Ag", "1a", 0, 0, 0], ["Ag", "1g", 0, 0.5, 0.5], ["Zn", "2i", 0.4619, 0.2866, 0.7805], ["F", "2i", 0.1411, 0.9766, 0.7017], ["F", "2i", 0.2227, 0.5086, 0.7252], ["F", "2i", 0.307, 0.9038, 0.1156], ["F", "2i", 0.2788, 0.3635, 0.0364], ["F", "2i", 0.3525, 0.6646, 0.4246]], "relaxed_in": "r²SCAN", "starting_structure": "a calculated one from the Materials Project"}, "ground_state": {"method": "r²SCAN", "program": "dft", "energy_above_hull_meV_per_atom": 67, "band_gap_eV": 0.31, "magnetic_order": "none"}, "notes_on_the_results": {"notes": ["Spin–orbit coupling doesn't change the gap in r²SCAN on this structure, and so is taken not to change HSE06's.", "In hindsight, the test on AgO probably shows no error of HSE06's.", "The remaining notes are on the crystal's structure and ground state.", "The crystal's relaxation moved far from the starting structure."]}, "run_times": {"this_property": ["HSE06 single point with band energies (14 atoms, 90 k-points, bands at 8 k-points): 45 s on 16 vCPUs (AMD EPYC).", "r²SCAN+SOC single point with band energies (14 atoms, 90 k-points, with a search for the band edges over many further k-points): 28 s on 16 vCPUs (AMD EPYC).", "Together these used 19 vCPU-minutes.", "Of these, the runs added for a study of the band edges with spin–orbit coupling (methods run: r²SCAN+SOC) used 7.5 vCPU-minutes.", "A calculation may also rest on runs that weren't added for it."]}}